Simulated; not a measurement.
{"material": "amorphous TiO₂", "defect": "In in place of Ti", "method": "These results are calculated by density functional theory, in the hybrid HSE06 unless a key names another functional. The film is modelled by 6 periodic cells, with no surface, which were chosen from 8 for a low energy and a wide gap. First the learned potential PET-MAD-S 1.6 quenched them from the melt at about 50 K/ps, with springs to keep hot anions from pairing. r²SCAN then aged each by keeping whichever of over 100 local disturbances lowered it, and r²SCAN+rVV10 relaxed it to zero stress. Plain r²SCAN then relaxed its atoms once more. Each site is a random Ti atom of a cell. The film only relaxes about the defect, and isn't melted or annealed with it, so an impurity that was there during growth may be bonded otherwise. Our plane-wave PAW DFT code relaxed each charge at fixed volume and spin, first in r²SCAN (500 eV) from distorted starts and from the neighbouring charges' structures, and then in HSE06 (450 eV) from the best of those, at Γ. Spin–orbit coupling and zero-point motion are left out. Charged cells have Kumagai and Oba's correction, and vertical levels that of Gake et al., both in our own code, with the film's dielectric constants from perturbation theory in r²SCAN, at Γ in one to three of its cells.", "known_error": "In our tests, mostly on vacancies, H and main-group guests in oxides and nitrides, a site's thermodynamic level in HSE06 moved by 0.05 eV in VASP at the same structures (root mean square), by 0.2 in a cell four times as large, and by 0.2 with 60% more starts, which moved a mean of six sites by 0.1. Most hardly moved, and a few by 1 eV or more. Those starts moved HSE06's vertical levels by 0.4 eV, and formation energies in both HSE06 and r²SCAN by 0.2, apart from two sites in Si₃N₄. Where we compared them, HSE06's gaps of such cells lay from about 1.5 eV under measured ones (SiO₂ and AlN) to about 1 over (Nb₂O₅), so whether a level near an edge is in a real film's gap isn't settled.", "check_against_measurements": "In HSE06, eleven vertical levels in amorphous oxides were 0.9 eV from measured absorption, photoemission and detrapping energies (root mean square), which misses our bar of 0.6, though an absorption also has the attraction that these leave out. The error in a change was 1.2 eV, against 2.1 for predicting none. HSE06's thermodynamic levels in two silicate glasses failed against redox potentials in melts: under 80% of pairs were in order, and changes were worse than predicting none. A melt compensates each charge and these cells don't, and the errors follow the defect's charge, by about 1 eV for each unit.", "definitions": "A level is the Fermi level at which two relaxed charges are equal in energy, whatever barrier lies between them. A vertical level keeps the atoms of its first charge, and has no attraction between electron and hole. Each method's edges are its own highest filled and lowest empty levels of the same cell with nothing added. They can be tail states, and they and the film's own traps can lie on the miscoordinated atoms that a fast quench leaves. U is the level at which a charge gains an electron less that at which it loses one. It is given only at sites where every carrier is on or beside the defect, and the spin on the In changes in both steps with no bond between anions made or broken, so its mean needn't be the difference of the mean levels. A carrier counts as spread if under about half of it lies in a sphere of 15 atoms' volume. So small a cell can't hold a shallow, hydrogen-like state. A state with no unpaired electron is spin-restricted. Each method has its own state of each charge, which is the lowest that it found, except that one with a spread carrier has to be 0.7 eV lower to count, and one with a carrier trapped elsewhere 0.5 eV. Charges that weren't tried can be lower, as the film itself can trap further carriers. A bond is any contact within 0.45 Å of the covalent radii's sum that no third atom bridges at over 80°. Formation energies have the Fermi level at the method's own valence edge, and exchange atoms with tetragonal In and ω-Ti. They leave out what the glass itself gained, where undoing the defect shows a gain. If the In held all the change, its formal valence would be the charge plus 4.", "charges_tried": ["0", "−1", "−2", "−3"], "sites": 6, "levels": [{"charges": "0/−1", "above_valence_edge_in_hse06_ev": {"mean": 1.2, "standard_deviation": 0.06, "sites": 6}, "below_conduction_edge_in_hse06_ev": {"mean": 3.04, "standard_deviation": 0.09, "sites": 6}, "above_valence_edge_by_site_in_hse06_ev": [1.12, 1.21, 1.15, 1.23, 1.29, 1.23], "above_valence_edge_in_r2scan_ev": {"mean": 0.51, "standard_deviation": 0.06, "sites": 6}, "notes_on_hse06": ["At all 6 sites the spin changes on the atoms beside the In, and hardly on the In itself."]}, {"charges": "−1/−2", "above_valence_edge_in_hse06_ev": {"mean": 3.6, "standard_deviation": 0.1, "sites": 6}, "below_conduction_edge_in_hse06_ev": {"mean": 0.64, "standard_deviation": 0.09, "sites": 6}, "above_valence_edge_by_site_in_hse06_ev": [3.58, 3.62, 3.72, 3.48, 3.7, 3.51], "above_valence_edge_in_r2scan_ev": {"mean": 3.04, "standard_deviation": 0.18, "sites": 6}, "notes_on_hse06": ["At all 6 sites a carrier lies mainly on the film's atoms beyond the defect's first neighbours at charge −2, in a trap that the film has anyway or that the defect made."]}, {"charges": "−2/−3", "above_valence_edge_in_hse06_ev": {"mean": 3.8, "standard_deviation": 0.09, "sites": 6}, "below_conduction_edge_in_hse06_ev": {"mean": 0.44, "standard_deviation": 0.1, "sites": 6}, "above_valence_edge_by_site_in_hse06_ev": [3.83, 3.88, 3.68, 3.76, 3.73, 3.89], "above_valence_edge_in_r2scan_ev": {"mean": 2.92, "standard_deviation": 0.31, "sites": 6}, "notes_on_hse06": ["At 5 of the 6 sites a carrier lies mainly on the film's atoms beyond the defect's first neighbours at charge −2 and −3, in a trap that the film has anyway or that the defect made.", "At 1 of the 6 sites a carrier lies mainly on the film's atoms beyond the defect's first neighbours at charge −2, in a trap that the film has anyway or that the defect made."]}, {"charges": "−1/−3", "above_valence_edge_in_hse06_ev": {"mean": 3.7, "standard_deviation": 0.04, "sites": 6}, "below_conduction_edge_in_hse06_ev": {"mean": 0.54, "standard_deviation": 0.05, "sites": 6}, "above_valence_edge_by_site_in_hse06_ev": [3.71, 3.75, 3.7, 3.62, 3.72, 3.7], "above_valence_edge_where_all_carriers_are_on_or_beside_the_defect_in_hse06_ev": {"mean": 3.7, "sites": 1}, "above_valence_edge_in_r2scan_ev": {"mean": 2.98, "standard_deviation": 0.08, "sites": 6}, "notes_on_hse06": ["At 5 of the 6 sites a carrier lies mainly on the film's atoms beyond the defect's first neighbours at charge −3, in a trap that the film has anyway or that the defect made."]}], "vertical_levels": [{"from_charge": "0", "to_charge": "−1", "above_valence_edge_in_hse06_ev": {"mean": 2.84, "standard_deviation": 0.15, "sites": 6}, "below_conduction_edge_in_hse06_ev": {"mean": 1.4, "standard_deviation": 0.17, "sites": 6}, "above_valence_edge_by_site_in_hse06_ev": [2.54, 2.86, 2.9, 2.9, 2.88, 2.96]}, {"from_charge": "−3", "to_charge": "−2", "above_valence_edge_in_hse06_ev": {"mean": 1.73, "sites": 1}, "below_conduction_edge_in_hse06_ev": {"mean": 2.46, "sites": 1}, "above_valence_edge_by_site_in_hse06_ev": [null, null, null, null, null, 1.73], "notes_on_hse06": ["At 5 of the 6 sites there is no value, as a carrier lay away from the defect, the orbital nearest the gap wasn't the defect's, the changed state wasn't found on it, or a calculation failed. The mean leaves such sites out."]}], "states_in_hse06": [{"charge": "0", "sites_by_where_its_carriers_lie": {"on or beside the defect": 6}, "sites_where_it_is_the_lowest_of_the_charges_tried_somewhere_in_the_gap": 6, "sites_by_unpaired_electrons": {"1": 6}, "sites_by_element_with_most_spin": {"O": 6}, "spin_on_the_added_In_where_the_state_has_unpaired_electrons": {"mean": 0.0, "standard_deviation": 0.0, "sites": 6}, "bonds_of_the_added_In": {"O": {"mean_number": 5.3, "mean_length_angstrom": 2.13}}, "formation_energy_in_r2scan_ev": {"mean": 6.65, "standard_deviation": 0.22, "sites": 6}}, {"charge": "−1", "sites_where_it_is_the_lowest_of_the_charges_tried_somewhere_in_the_gap": 6, "sites_by_unpaired_electrons": {"0": 6}, "bonds_of_the_added_In": {"O": {"mean_number": 5.3, "mean_length_angstrom": 2.12}}, "formation_energy_in_r2scan_ev": {"mean": 7.15, "standard_deviation": 0.24, "sites": 6}}, {"charge": "−2", "sites_by_where_its_carriers_lie": {"some trapped elsewhere in the film": 6}, "sites_where_it_is_the_lowest_of_the_charges_tried_somewhere_in_the_gap": 5, "sites_by_unpaired_electrons": {"1": 6}, "sites_by_element_with_most_spin": {"Ti": 6}, "spin_on_the_added_In_where_the_state_has_unpaired_electrons": {"mean": 0.0, "standard_deviation": 0.0, "sites": 6}, "bonds_of_the_added_In": {"O": {"mean_number": 5.3, "mean_length_angstrom": 2.12}}, "formation_energy_in_r2scan_ev": {"mean": 10.19, "standard_deviation": 0.39, "sites": 6}}, {"charge": "−3", "sites_by_where_its_carriers_lie": {"some trapped elsewhere in the film": 5, "on or beside the defect": 1}, "sites_where_it_is_the_lowest_of_the_charges_tried_somewhere_in_the_gap": 6, "sites_by_unpaired_electrons": {"2": 5, "0": 1}, "sites_by_element_with_most_spin": {"Ti": 5}, "the_guests_spin_and_bonds_are_of": "the 1 of these sites with no carrier elsewhere", "bonds_of_the_added_In": {"O": {"mean_number": 1.0, "mean_length_angstrom": 2.11}, "Ti": {"mean_number": 1.0, "mean_length_angstrom": 3.02}}, "formation_energy_in_r2scan_ev": {"mean": 13.11, "standard_deviation": 0.16, "sites": 6}}], "film": {"cells": 6, "atoms_in_a_cell": {"O": 72, "Ti": 36}, "atoms_of_all_its_cells_by_number_of_bonds_in_r2scan": {"O": {"2": 92, "3": 292, "4": 48}, "Ti": {"4": 3, "5": 57, "6": 137, "7": 19}}, "density_in_r2scan_rvv10_g_per_cm3": 3.85, "static_dielectric_constant_in_r2scan": 33.0, "electronic_dielectric_constant_in_r2scan": 5.6, "gap_in_hse06_ev": 4.24, "gap_in_r2scan_ev": 2.98, "cells_found_to_trap_one_hole_stably_with_nothing_added_in_hse06": "6 of 6", "level_of_that_hole_above_valence_edge_in_hse06_ev": {"mean": 1.12, "standard_deviation": 0.08, "sites": 6}, "cells_found_to_trap_one_electron_stably_with_nothing_added_in_hse06": "6 of 6", "level_of_that_electron_above_valence_edge_in_hse06_ev": {"mean": 3.54, "standard_deviation": 0.08, "sites": 6}}, "run_times": ["a batch of r²SCAN relaxations in our DFT code, 106 runs (108 atoms): 12 to 770 s each on 16 vCPUs (AMD EPYC, Intel Xeon).", "a batch of HSE06 relaxations in our DFT code, 45 runs (108 atoms): 41 to 825 s each on 16 vCPUs (AMD EPYC).", "a batch of HSE06 single points in our DFT code, 6 runs (108 atoms): 33 to 135 s each on 16 vCPUs (AMD EPYC)."]}